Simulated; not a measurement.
{"material": "amorphous Si₈₀B₂₀ oxynitride with 30% N", "nominal_atomic_percent": {"B": 7.54, "N": 18.69, "O": 43.61, "Si": 30.16}, "how_its_cells_were_made": "The learned potential PET-MAD-S 1.6 cooled 6 melts of about 100 atoms (starting temperature 4200 to 4500 K) at 120 K/ps, with its pressure corrected to DFT's, to 45% of their starting temperature, and then to 300 K in a few ps. VASP, in r²SCAN+rVV10 without spin, then relaxed each glass's atoms and volume at 0 K. Springs kept the hot anions from pairing. So fast a quench leaves more disorder than a real glass has, and the composition may really crystallise or unmix.", "caution": "Some of these results are doubtful; see the notes after them.", "cell": "Number 5 of 6. One cell's values scatter about the glass's.", "atoms_in_the_cell": {"B": 7, "N": 19, "O": 44, "Si": 31}, "structure": {"method": "A learned potential's quench, last relaxed in r²SCAN+rVV10 by our DFT code.", "cubic_cell_side_angstrom": 10.834, "positions_angstrom": {"B": [[5.75, 7.79, 1.15], [6.51, 7.02, 5.58], [10.01, 5.5, 4.69], [10.31, 1.88, 6.59], [7.95, 6.05, 3.59], [0.18, 8.2, 0.49], [9.07, 2.97, 10.26]], "N": [[10.38, 0.54, 10.33], [9.94, 7.71, 6.1], [0.33, 1.9, 5.43], [9.39, 6.41, 3.69], [0.04, 9.04, 1.44], [7.0, 3.24, 4.8], [3.77, 1.19, 8.03], [9.02, 5.1, 5.74], [5.98, 2.4, 2.27], [8.28, 3.42, 9.1], [5.07, 7.22, 5.66], [9.0, 2.43, 6.58], [1.69, 3.52, 3.39], [4.52, 2.02, 0.01], [7.39, 4.97, 2.63], [7.3, 7.12, 6.76], [8.27, 0.58, 8.48], [0.51, 5.01, 4.86], [3.67, 3.81, 9.35]], "O": [[0.64, 9.94, 6.09], [6.47, 2.46, 7.34], [5.58, 8.21, 2.41], [10.43, 3.17, 10.23], [3.39, 5.07, 4.89], [5.08, 7.66, 8.5], [1.09, 2.11, 1.28], [1.33, 5.27, 8.78], [3.02, 8.93, 2.62], [3.34, 5.77, 7.35], [2.82, 8.27, 5.13], [10.77, 1.21, 7.71], [9.55, 3.28, 3.99], [8.4, 5.17, 0.07], [6.82, 6.99, 0.87], [3.19, 3.99, 1.24], [9.26, 6.0, 8.31], [1.17, 7.81, 7.85], [4.86, 8.19, 0.21], [7.48, 8.66, 8.97], [7.01, 6.65, 4.35], [2.41, 3.26, 7.1], [4.48, 2.4, 5.65], [3.46, 9.56, 9.23], [2.83, 7.1, 9.83], [4.87, 9.71, 4.32], [2.59, 0.76, 5.6], [5.78, 10.6, 9.02], [9.42, 0.38, 2.08], [0.73, 10.78, 3.61], [0.32, 7.33, 10.35], [6.84, 5.93, 9.03], [1.89, 1.77, 9.7], [0.67, 8.08, 3.92], [10.17, 9.51, 8.28], [5.5, 4.72, 6.38], [5.69, 4.68, 0.43], [8.49, 2.17, 0.38], [4.48, 9.7, 6.8], [9.34, 9.26, 3.75], [7.81, 10.42, 0.04], [2.31, 6.4, 3.08], [3.39, 1.63, 2.44], [5.0, 10.65, 1.77]], "Si": [[1.08, 0.37, 5.15], [9.97, 7.9, 4.36], [4.32, 8.75, 5.51], [5.82, 3.18, 6.04], [6.74, 3.47, 3.14], [4.38, 10.46, 8.22], [2.02, 5.1, 4.01], [9.96, 0.22, 8.7], [8.6, 3.5, 5.33], [2.36, 2.79, 2.04], [4.05, 8.11, 9.66], [7.3, 10.25, 9.33], [4.38, 3.78, 0.1], [4.28, 5.75, 6.04], [2.22, 7.94, 3.63], [2.67, 4.52, 8.16], [0.58, 1.9, 10.6], [7.05, 5.41, 0.98], [0.33, 3.29, 4.39], [0.1, 8.75, 7.06], [1.38, 6.86, 9.15], [4.81, 1.43, 1.63], [3.47, 2.07, 9.47], [8.23, 5.12, 9.26], [8.98, 0.62, 0.55], [8.91, 6.46, 6.76], [4.58, 9.45, 2.75], [6.66, 7.39, 8.34], [3.24, 1.91, 6.57], [7.95, 2.2, 7.93], [10.37, 10.04, 2.7]]}}, "density": {"method": "The volume that VASP's r²SCAN+rVV10 gave after the learned potential's quench.", "known_error": "It was 4% from the measured density (root mean square) in 45 oxide glasses and dense films.", "g_per_cm3": 2.5}, "thermal_conductivity": {"method": "Calculated by the harmonic theory of Allen and Feldman, in r²SCAN+rVV10 without spin, by our plane-wave PAW DFT code. That relaxed the cell's atoms again at its volume, to 0.003 eV/Å, and found its force constants by perturbation theory, at 500 eV and Γ. They were interpolated to 4×4×4 wavevectors, with the long-ranged forces of the Born charges. A mode's diffusivity sums its couplings to the others by the heat flux, and we gave that sum's delta function a Gaussian's standard deviation of 1.7 meV, which is four spacings of the lower half of the modes. The modes have Bose–Einstein statistics, and the structure is frozen at every temperature. Anharmonicity, the long free paths of sound waves, any electrons' heat and a film's interfaces are left out.", "known_error": "It usually reads low, and it failed its check on films. For about 55 bulk oxide glasses at room temperature, it gave a median 0.8 of the measured value, and 0.65 to 1.1 for eight in ten. About a quarter of those were measured as diffusivities, which we multiplied by our own heat capacities. For 19 oxide and nitride films the median was 0.8 too, but that range was 0.5 to 1.6, and it predicted the changes between one laboratory's films no better than assuming none. In–Zn and In–Ga–Zn oxides read 0.45 to 0.75, and no oxide of Hf or Zr could be checked. Other temperatures are nearly unchecked, and the cold values can be much lower still, as Si₃N₄'s was at 100 K.", "at_300_k_w_per_m_k": 1.0, "along_x_y_and_z_at_300_k_w_per_m_k": [0.967, 0.991, 1.05], "by_temperature_w_per_m_k": {"100 K": 0.423, "150 K": 0.634, "200 K": 0.792, "250 K": 0.911, "300 K": 1.0, "400 K": 1.13, "500 K": 1.21, "600 K": 1.27}}, "dielectric_response": {"method": "Perturbation theory in r²SCAN+rVV10 by our DFT code, on a shifted 2×2×2 mesh, with the ions' part from the harmonic modes at Γ. One soft mode can dominate that part in a cell.", "known_error": "These weren't themselves checked against measurements. In 356 oxide cells both constants were a median 2% above those of a method in VASP, whose static constant erred by about 25% against measured oxides. That one was 1.6 to 1.8 times too high for five of nine films with much La or Zr, and only 0.4 to 0.6 of the four highest measured constants, those of Nb₂O₅, SrTa₂O₆, LaLuO₃ and a bismuth borate.", "electronic_dielectric_constant": 2.67, "static_dielectric_constant": 4.92, "mean_born_charges_e": {"B": 2.08, "N": -2.04, "O": -1.73, "Si": 3.24}}, "notes_on_the_results": {"caution": ["In this cell, as last relaxed in r²SCAN+rVV10 by our DFT code, boron has only two neighbours within 2 Å at 1 of 7 sites. The learned potential's fast quench often leaves such atoms, which a real glass needn't have. In r²SCAN+rVV10, cells with them typically have a harmonic mode at 1,800 to 2,100 cm⁻¹, which cells without them lack."]}, "run_times": ["r²SCAN+rVV10 relaxation, perturbation theory with a field and Allen–Feldman sums in our DFT code (101 atoms): 510 s on 16 vCPUs (AMD EPYC)."]}